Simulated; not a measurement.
{"formula": "Ba3Ag4Ge4", "space_group": "Immm", "property": "orbital make-up of the electronic states", "method": {"name": "r²SCAN, with Löwdin's projections of the states", "program": "our DFT code", "known_error": "In our tests on 61 crystals, our DFT code and VASP agreed within 0.05 eV on a centre and 1 point on a share nine times in ten, but another choice of orbitals often changes a share by 10 to 60% of itself, and typically moves a centre by 0.1 eV, or by 0.3 for an early metal's d and 0.7 for a metal's p."}, "notes": ["Our DFT code projects the states on free atoms' orbitals, made orthogonal by Löwdin's method, and our own script averages over energy, so counts and shares are approximate.", "A shell's centre is the mean energy of the middle 80% of its filled states, over all its element's atoms, and its marks are the means around their 10% and 90% points. Its count includes its share of the bonds, so a formally empty shell has one too.", "Energies are from the Fermi level, and states are counted down to −12 eV, or −17 for Ba 5p, Ge 4s and Ge 4p. A shell may have gaps between its marks, so its centre is a mean and needn't be a level. Weight in a distant band can pull a mark far out, and the centre too.", "Densities of states are of both spins, and are converged to about 5%, except beside narrow peaks and in dips. Those at the Fermi level are averaged over about 0.1 eV, so beside a steep edge they take in its tail.", "The rest of the states lies in shells that aren't named, such as most elements' outer s, or in no orbital, as between the atoms. Most metals' empty p shells aren't projected on, so their neighbours' counts and shares take in part of that weight.", "The empty d shell of Ba is projected on for the shares, and not for the counts.", "The d shell of Ba is wide enough to take in part of the neighbours' states, so its weight at the Fermi level can be too high.", "These states are calculated without spin–orbit coupling, which would split Ba 5p."], "values": {"filled_shells": {"Ba 5p": {"electrons_per_atom": 6.0, "centre_eV": -13.56, "lower_mark_eV": -13.7, "upper_mark_eV": -13.1}, "Ag 4d": {"electrons_per_atom": 9.8, "centre_eV": -4.91, "lower_mark_eV": -5.4, "upper_mark_eV": -4.1}, "Ge 4s": {"electrons_per_atom": 1.6, "centre_eV": -8.19, "lower_mark_eV": -9.5, "upper_mark_eV": -3.3}, "Ge 4p": {"electrons_per_atom": 3.5, "centre_eV": -2.02, "lower_mark_eV": -5.7, "upper_mark_eV": -0.3}}, "states_at_the_fermi_level_per_eV_per_atom": 0.5, "mean_states_per_eV_per_atom_in_ranges_from_the_fermi_level": {"−1.5 to 0 eV": 0.56, "−0.3 to 0 eV": 0.55, "0 to 0.3 eV": 0.49, "0 to 1.5 eV": 0.38}, "shares_at_the_fermi_level_percent": {"Ge 4p": 56, "Ba 5d": 27, "Ag 4d": 7, "Ge 4s": 2, "the rest": 8}, "states_at_the_fermi_level_per_eV_per_atom_of_its_element": {"Ba 5d": 0.49, "Ag 4d": 0.094, "Ge 4s": 0.027, "Ge 4p": 0.76}}, "structure": {"cell": {"a": 4.63, "b": 4.691, "c": 26.411}, "sites": [["Ba", "2a", 0, 0, 0], ["Ba", "4j", 0.5, 0, 0.1504], ["Ag", "4i", 0, 0, 0.2496], ["Ag", "4j", 0.5, 0, 0.4026], ["Ge", "4i", 0, 0, 0.4534], ["Ge", "4j", 0.5, 0, 0.3018]], "relaxed_in": "r²SCAN", "starting_structure": "a calculated one from the Alexandria database"}, "ground_state": {"method": "r²SCAN", "program": "our DFT code", "energy_above_hull_meV_per_atom": 66, "magnetic_order": "none"}, "notes_on_the_results": {"notes": ["Within 1.5 eV of the Fermi level the density of states, per eV and atom and averaged over about 0.1 eV, is highest (0.65) at −0.45 eV. It stays above half of that from −2.48 to +0.58 eV, which reaches beyond those 1.5 eV. Within 1.5 eV of the Fermi level it is lowest (0.27) at +0.85 eV."]}, "run_times": {"this_property": ["Our DFT code, r²SCAN single point with density of states, 2 runs (11 atoms, 8×8×8 k-mesh, 15×15×15 k-mesh for the density of states): 81 to 83 s each on 16 vCPUs (AMD EPYC).", "Of these, the runs added for the analysis of the shells (methods run: r²SCAN) used 22 vCPU-minutes.", "Of these, the runs added for the analysis of the Fermi level (methods run: r²SCAN) used 22 vCPU-minutes.", "A calculation may also rest on runs that weren't added for it."]}}